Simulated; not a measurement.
{"material": "amorphous Si₈₇Al₁₃ oxide", "nominal_atomic_percent": {"Al": 4.43, "O": 65.93, "Si": 29.64}, "how_its_cells_were_made": "The learned potential PET-MAD-S 1.6 cooled 6 melts of about 99 atoms (starting temperature 4200 to 4500 K) at 92 to 99 K/ps, with its pressure corrected to DFT's, to 45% of their starting temperature, and then to 300 K in a few ps. VASP, in r²SCAN+rVV10 without spin, then relaxed each glass's atoms and volume at 0 K. Springs kept the hot anions from pairing. So fast a quench leaves more disorder than a real glass has, and the composition may really crystallise or unmix.", "cell": "Number 5 of 6. One cell's values scatter about the glass's.", "atoms_in_the_cell": {"Al": 4, "O": 66, "Si": 30}, "structure": {"method": "A learned potential's quench, last relaxed in r²SCAN+rVV10 by our DFT code.", "cubic_cell_side_angstrom": 11.562, "positions_angstrom": {"Al": [[8.15, 4.62, 2.27], [10.58, 4.11, 8.47], [8.43, 1.31, 7.6], [4.91, 6.46, 11.18]], "O": [[8.28, 6.39, 1.52], [4.09, 9.61, 6.47], [7.56, 10.89, 3.85], [0.72, 3.52, 0.68], [1.11, 4.28, 5.2], [9.5, 5.41, 8.19], [8.35, 6.51, 10.42], [2.53, 1.0, 9.33], [5.2, 3.44, 5.95], [4.7, 0.47, 0.42], [1.26, 10.37, 10.03], [6.49, 2.25, 11.28], [8.47, 0.6, 9.13], [3.0, 4.93, 6.79], [4.69, 3.86, 8.5], [8.44, 5.55, 3.75], [8.32, 8.72, 0.45], [3.57, 6.28, 0.62], [1.26, 7.09, 1.51], [6.73, 1.95, 4.15], [9.82, 0.15, 6.71], [10.76, 5.77, 0.62], [10.81, 4.0, 10.17], [8.34, 9.53, 9.37], [9.9, 9.98, 4.72], [7.0, 0.81, 1.78], [6.63, 4.13, 1.67], [9.91, 2.45, 7.68], [4.85, 6.43, 9.43], [4.66, 1.0, 5.36], [2.27, 8.1, 10.84], [3.61, 9.49, 9.1], [0.11, 0.54, 8.4], [6.07, 9.4, 8.14], [0.86, 6.65, 6.46], [1.35, 5.63, 10.83], [4.31, 2.98, 1.01], [3.18, 2.3, 7.19], [10.87, 9.01, 6.94], [4.12, 1.06, 2.83], [11.09, 1.39, 1.64], [6.19, 7.35, 0.23], [2.29, 2.05, 4.37], [7.0, 11.17, 10.99], [8.2, 8.31, 3.54], [4.65, 0.1, 8.07], [9.55, 10.18, 2.18], [9.64, 10.79, 11.17], [7.77, 7.37, 7.99], [2.19, 1.36, 1.1], [2.3, 11.39, 6.98], [10.88, 8.52, 0.57], [9.12, 1.3, 3.38], [11.28, 2.77, 3.75], [0.39, 1.24, 10.82], [9.39, 3.48, 1.98], [1.37, 8.33, 8.37], [1.59, 9.09, 5.8], [2.83, 10.98, 4.46], [7.02, 1.61, 6.7], [5.53, 4.66, 10.92], [0.55, 4.32, 7.73], [7.03, 4.96, 8.73], [8.29, 9.65, 6.77], [0.36, 1.79, 6.04], [10.44, 7.2, 2.81]], "Si": [[0.89, 2.73, 4.82], [8.37, 10.95, 10.16], [1.08, 0.37, 9.69], [9.78, 10.03, 6.31], [0.09, 4.7, 11.31], [10.2, 2.27, 2.66], [5.94, 2.01, 5.57], [10.99, 1.28, 7.2], [5.52, 4.98, 9.26], [3.22, 0.85, 7.88], [4.0, 3.68, 7.05], [6.31, 0.74, 0.32], [2.71, 10.24, 5.89], [8.22, 6.07, 8.84], [7.76, 7.24, 0.17], [7.6, 8.96, 8.07], [4.62, 10.02, 7.95], [9.66, 9.58, 0.69], [8.85, 6.92, 3.05], [3.45, 0.91, 4.27], [0.76, 8.22, 6.89], [8.77, 9.84, 3.56], [5.77, 3.48, 0.5], [0.72, 1.91, 0.68], [2.13, 6.75, 0.17], [1.37, 5.09, 6.59], [11.22, 7.14, 1.39], [2.13, 9.07, 9.58], [3.78, 1.48, 1.31], [7.57, 0.86, 3.28]]}}, "density": {"method": "The volume that VASP's r²SCAN+rVV10 gave after the learned potential's quench.", "known_error": "It was 4% from the measured density (root mean square) in 45 oxide glasses and dense films.", "caution": "Some of these results are doubtful; see the notes after them.", "g_per_cm3": 2.16, "notes_on_the_results": {"caution": ["In this cell, 8.6% of the volume lies over 2.2 Å from any atom, where another cell of this glass has 2%. Such holes can put the density, the conductivity and the dielectric constants far under a dense film's."]}}, "thermal_conductivity": {"method": "Calculated by the harmonic theory of Allen and Feldman, in r²SCAN+rVV10 without spin, by our plane-wave PAW DFT code. That relaxed the cell's atoms again at its volume, to 0.003 eV/Å, and found its force constants by perturbation theory, at 500 eV and Γ. They were interpolated to 4×4×4 wavevectors, with the long-ranged forces of the Born charges. A mode's diffusivity sums its couplings to the others by the heat flux, and we gave that sum's delta function a Gaussian's standard deviation of 1.5 meV, which is four spacings of the lower half of the modes. The modes have Bose–Einstein statistics, and the structure is frozen at every temperature. Anharmonicity, the long free paths of sound waves, any electrons' heat and a film's interfaces are left out.", "known_error": "It usually reads low, and it failed its check on films. For about 55 bulk oxide glasses at room temperature, it gave a median 0.8 of the measured value, and 0.65 to 1.1 for eight in ten. About a quarter of those were measured as diffusivities, which we multiplied by our own heat capacities. For 19 oxide and nitride films the median was 0.8 too, but that range was 0.5 to 1.6, and it predicted the changes between one laboratory's films no better than assuming none. In–Zn and In–Ga–Zn oxides read 0.45 to 0.75, and no oxide of Hf or Zr could be checked. Other temperatures are nearly unchecked, and the cold values can be much lower still, as Si₃N₄'s was at 100 K.", "at_300_k_w_per_m_k": 0.874, "along_x_y_and_z_at_300_k_w_per_m_k": [1.0, 0.873, 0.75], "by_temperature_w_per_m_k": {"100 K": 0.433, "150 K": 0.604, "200 K": 0.723, "250 K": 0.809, "300 K": 0.874, "400 K": 0.965, "500 K": 1.02, "600 K": 1.06}}, "dielectric_response": {"method": "Perturbation theory in r²SCAN+rVV10 by our DFT code, on a shifted 2×2×2 mesh, with the ions' part from the harmonic modes at Γ. One soft mode can dominate that part in a cell.", "known_error": "These weren't themselves checked against measurements. In 356 oxide cells both constants were a median 2% above those of a method in VASP, whose static constant erred by about 25% against measured oxides. That one was 1.6 to 1.8 times too high for five of nine films with much La or Zr, and only 0.4 to 0.6 of the four highest measured constants, those of Nb₂O₅, SrTa₂O₆, LaLuO₃ and a bismuth borate.", "electronic_dielectric_constant": 2.11, "static_dielectric_constant": 3.78, "mean_born_charges_e": {"Al": 2.59, "O": -1.59, "Si": 3.16}}, "run_times": ["r²SCAN+rVV10 relaxation, perturbation theory with a field and Allen–Feldman sums in our DFT code (100 atoms): 496 s on 16 vCPUs (AMD EPYC)."]}